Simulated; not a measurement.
{"formula": "FeV2S4", "space_group": "C2/m", "property": "Raman spectrum", "method": {"name": "harmonic modes at Γ, from force constants by displacements in r²SCAN", "program": "The DFT code, with our own scripts for the modes and their symmetries", "known_error": "In our tests on 8 metals, half of 23 measured Raman lines were met within 2.1%, but three were 13 to 15% off."}, "notes": ["Only a few kinds of bond are examined in naming a mode's motion, so it may also stretch others.", "The lines' areas aren't calculated.", "Scattering by magnons is left out.", "The k-points can move a metal's low modes far: in our tests a denser mesh raised one by half in one metal, and made a large imaginary one real in another.", "The remaining notes are on the crystal's structure and ground state.", "r²SCAN can give a metal moments that are too large, or that the real one lacks, and can choose the wrong order."], "caution": "Some of these results are doubtful; see the notes after them.", "structure": {"cell": {"a": 12.675, "b": 3.466, "c": 5.897, "beta": 115.96}, "sites": [["Fe", "2a", 0, 0, 0], ["V", "4i", 0.2594, 0, 0.2923], ["S", "4i", 0.119, 0, 0.454], ["S", "4i", 0.3621, 0, 0.0195]], "relaxed_in": "r²SCAN", "starting_structure": "a calculated one from the Materials Project"}, "values": {"lines_allowed_by_symmetry": 9, "strongest_line_cm-1": null, "strongest_line_percent_of_area": null, "strongest_line_efficiency_1e-9_per_cm_per_sr": null, "total_efficiency_1e-9_per_cm_per_sr": null, "lines": [{"frequency_cm-1": 167, "symmetry": "Ag", "kinetic_energy_and_motion": "V 71%, S 29%"}, {"frequency_cm-1": 172, "symmetry": "Bg", "kinetic_energy_and_motion": "V 61%, S 39%"}, {"frequency_cm-1": 205, "symmetry": "Ag", "kinetic_energy_and_motion": "S 57%, V 43%"}, {"frequency_cm-1": 246, "symmetry": "Bg", "kinetic_energy_and_motion": "S 98%"}, {"frequency_cm-1": 271, "symmetry": "Ag", "kinetic_energy_and_motion": "S 71%, V 29%"}, {"frequency_cm-1": 291, "symmetry": "Ag", "kinetic_energy_and_motion": "S 63%, V 37%; stretches V–S"}, {"frequency_cm-1": 298, "symmetry": "Bg", "kinetic_energy_and_motion": "S 63%, V 37%; stretches V–S"}, {"frequency_cm-1": 334, "symmetry": "Ag", "kinetic_energy_and_motion": "S 88%; stretches V–S"}, {"frequency_cm-1": 356, "symmetry": "Ag", "kinetic_energy_and_motion": "S 92%"}], "optical_modes_by_where_symmetry_allows_them": {"Raman": "6Ag + 3Bg", "infrared": "3Au + 6Bu"}}, "ground_state": {"method": "r²SCAN", "program": "dft", "energy_above_hull_meV_per_atom": 26, "magnetic_order": "ferrimagnetic"}, "notes_on_the_results": {"notes": ["In r²SCAN the crystal has no gap, so any laser would be in resonance.", "Its harmonic spectrum, by frozen waves, isn't settled, since shifts of the atoms by about 0.003 Å changed the energy or the moments by more than harmonic forces allow. So its stability isn't known, and the same may have spoilt the numbers here.", "The remaining notes are on the crystal's structure and ground state.", "The ground state's bands, in r²SCAN, touch or overlap only slightly, and that functional can close a real gap."]}, "run_times": {"this_property": ["r²SCAN finite-difference Γ-point phonons with their ground state (7 atoms, 972 k-points, spin-polarised): 14 min on 16 vCPUs (Intel Xeon)."]}}